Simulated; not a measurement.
{"formula": "Zr2Ti4Co3C3", "space_group": "C2/c", "property": "orbital make-up of the electronic states", "method": {"name": "r²SCAN, with Löwdin's projections of the states", "program": "our DFT code", "known_error": "In our tests on 61 crystals, our DFT code and VASP agreed within 0.05 eV on a centre and 1 point on a share nine times in ten, but another choice of orbitals often changes a share by 10 to 60% of itself, and typically moves a centre by 0.1 eV, or by 0.3 for an early metal's d and 0.7 for a metal's p."}, "notes": ["Our DFT code projects the states on free atoms' orbitals, made orthogonal by Löwdin's method, and our own script averages over energy, so counts and shares are approximate.", "A shell's centre is the mean energy of the middle 80% of its filled states, over all its element's atoms, and its marks are the means around their 10% and 90% points. Its count includes its share of the bonds, so a formally empty shell has one too.", "Energies are from the Fermi level, and states are counted down to −12 eV, or −17 for Zr 4d, Ti 3d and C 2p. A shell may have gaps between its marks, so its centre is a mean and needn't be a level. Weight in a distant band can pull a mark far out, and the centre too.", "Densities of states are of both spins, and are converged to about 5%, except beside narrow peaks and in dips. Those at the Fermi level are averaged over about 0.1 eV, so beside a steep edge they take in its tail.", "The rest of the states lies in shells that aren't named, such as most elements' outer s, or in no orbital, as between the atoms. Most metals' empty p shells aren't projected on, so their neighbours' counts and shares take in part of that weight.", "The remaining notes are on the crystal's structure and ground state.", "r²SCAN puts the magnetic metals Cr, Fe and Co too low in energy beside many of their compounds, so one that has been made can seem unstable, most of all where that element is among its competing phases.", "r²SCAN can give a metal moments that are too large, or that the real one lacks, and can choose the wrong order."], "values": {"filled_shells": {"Zr 4d": {"electrons_per_atom": 3.0, "centre_eV": -2.65, "lower_mark_eV": null, "upper_mark_eV": -0.6}, "Ti 3d": {"electrons_per_atom": 2.9, "centre_eV": -2.51, "lower_mark_eV": -6.0, "upper_mark_eV": -0.6}, "Co 3d": {"electrons_per_atom": 7.8, "centre_eV": -2.35, "lower_mark_eV": -3.6, "upper_mark_eV": -1.0}, "C 2p": {"electrons_per_atom": 3.3, "centre_eV": -3.41, "lower_mark_eV": -4.9, "upper_mark_eV": -1.9}}, "states_at_the_fermi_level_per_eV_per_atom": 0.51, "mean_states_per_eV_per_atom_in_ranges_from_the_fermi_level": {"−1.5 to 0 eV": 0.67, "−0.3 to 0 eV": 0.46, "0 to 0.3 eV": 0.53, "0 to 1.5 eV": 0.7}, "shares_at_the_fermi_level_percent": {"Co 3d": 42, "Ti 3d": 31, "Zr 4d": 17, "C 2p": 3, "the rest": 7}, "states_at_the_fermi_level_per_eV_per_atom_of_its_element": {"Zr 4d": 0.52, "Ti 3d": 0.47, "Co 3d": 0.85, "C 2p": 0.063}}, "structure": {"cell": {"a": 9.264, "b": 5.344, "c": 13.083, "beta": 103.9}, "sites": [["Zr", "8f", 0.0435, 0.0824, 0.886], ["Ti", "8f", 0.1135, 0.4132, 0.0894], ["Ti", "8f", 0.2215, 0.4183, 0.4106], ["Co", "4e", 0, 0.4172, 0.25], ["Co", "8f", 0.2501, 0.3341, 0.7502], ["C", "4c", 0.25, 0.25, 0], ["C", "8f", 0.0841, 0.2523, 0.4999]], "relaxed_in": "r²SCAN", "starting_structure": "a calculated one from the Open Quantum Materials Database"}, "ground_state": {"method": "r²SCAN", "program": "our DFT code", "energy_above_hull_meV_per_atom": 120, "magnetic_order": "antiferromagnetic"}, "notes_on_the_results": {"notes": ["Part of Zr 4d lies far down, among the s bands, which pull its lower mark down to −6.9 eV, so that isn't given as a value.", "Within 1.5 eV of the Fermi level the density of states, per eV and atom and averaged over about 0.1 eV, is highest (1.22) at the lower end of that range. Within 1.5 eV of the Fermi level it is lowest (0.40) at −0.15 eV."]}, "run_times": {"this_property": ["Our DFT code, r²SCAN single point with density of states (24 atoms, 8×8×8 k-mesh, 14×14×14 k-mesh for the density of states, spin-polarised): 48 min on 16 vCPUs (Intel Xeon)."]}}